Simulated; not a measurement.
{"formula": "SrPdGe", "space_group": "P2_13", "property": "plasma frequency and Fermi velocity", "method": {"name": "r²SCAN", "program": "The DFT code and BoltzTraP2 26.3.1", "known_error": "In our tests on 28 metals, its plasma frequencies missed the measured ones by 13% in the median and were mostly too high, most of all in the magnets Fe and FeSn, at 1.7 and 2.6 times the measured."}, "notes": ["BoltzTraP2 interpolated the bands from 48 irreducible k-points. The sums over the Fermi surface are at 300 K, without spin–orbit coupling. The plasma frequency is Drude's, unscreened. All electrons are taken to have one mean free path λ, which isn't calculated. Correlations that make electrons heavier are left out."], "structure": {"cell": {"a": 6.635}, "sites": [["Sr", "4a", 0.1199, 0.1199, 0.1199], ["Pd", "4a", 0.8369, 0.8369, 0.8369], ["Ge", "4a", 0.4186, 0.4186, 0.4186]], "relaxed_in": "r²SCAN", "starting_structure": "a calculated one, made by putting other elements into a structure from the Materials Project or the Crystallography Open Database and relaxing it with the learned potential PET-OMat"}, "values": {"plasma_frequency_eV": 2.47, "rms_fermi_velocity_1e5_m_per_s": 5.23, "resistivity_times_mean_free_path_1e-16_ohm_m2": 42.9}, "ground_state": {"method": "r²SCAN", "program": "dft", "energy_above_hull_meV_per_atom": 0, "magnetic_order": "none"}, "notes_on_the_results": {"notes": ["On their own k-mesh, these sums have 0.21 states per eV and atom at the Fermi level."]}, "run_times": {"this_property": ["r²SCAN single point with band energies (12 atoms, 250 k-points, bands at 22 k-points): 34 s on 4 vCPUs (AMD EPYC).", "r²SCAN single point with band energies, 2 runs (12 atoms, 250 k-points): 12 s (bands at 48 k-points) and 61 s (bands at 320 k-points) on 16 vCPUs (AMD EPYC).", "BoltzTraP2, band interpolation and Boltzmann transport, 2 runs (12 atoms, 6 bands): 3 s (22 irreducible k-points) and 3 s (48 irreducible k-points) on 4 vCPUs (AMD EPYC).", "Together these used 22 vCPU-minutes."]}}